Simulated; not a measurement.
{"title": "Selective deposition: a molecule's loss from a full layer of hexyne [3-hexyne] on bare Ru(0001), by H₂O [water]", "notation": "A star marks what is bound to the surface. Where an atom or a bond is called the face's, it may be the layer's.", "scope": "Only a few sorts of loss were searched, and “the by-product” is whatever leaves the layer. The co-reactant has to react within the layer. Any that splits elsewhere on the metal and diffuses in is left out. No other isomer of what leaves was searched.", "series": [{"series": "Selective deposition: a molecule's loss from a layer of hexyne [3-hexyne] on each surface, by H₂O [water]", "what_changes": "the surface"}, {"series": "Selective deposition: a molecule's loss from a layer of each inhibitor on bare Ru(0001), by H₂O [water]", "what_changes": "the inhibitor"}, {"series": "Selective deposition: a molecule's loss from a layer of hexyne [3-hexyne] on bare Ru(0001), by each co-reactant", "what_changes": "the co-reactant"}], "method": {"slab": "The slab was cut from the bulk crystal, with 4 atomic layers. The lowest 2 are held at the bulk's places. Its pattern was then repeated in a wider cell. It carries a layer of C₆H₉ from hexyne, held by C–Ru bonds (hexyne → C₆H₉* + ½ H₂), with 5 in the cell, or 3.2 per nm². Learned potentials proposed that packing, and it's full by our own criterion. For each sort of loss up to three molecules were tried, from the half that the potential finds better held (or the nearest pairs, for a disulfide), and the easiest is given. A weaker one may go sooner, and the last ones later. For this record DFT relaxed all but the 50 held atoms of the slab's 175 (Ru₁₀₀C₃₀H₄₅), in a periodic cell of 13.49 by 13.49 Å at 120° (1.57 nm²) that is 27.5 Å high.", "dft": "Plane-wave PAW DFT, with a cutoff of 540 eV (around which the plane waves fade out), a 2×2 mesh of k-points shifted from Γ by 0.5 and 0.5 of a step, Gaussian smearing of 0.2 eV and a dipole correction. Each gas is one molecule in a box, at the same cutoff. Structures were converged on r²SCAN+rVV10's own forces, to 0.03 eV/Å unless a doubt says otherwise, by our optimiser, in which a learned potential only chooses the next point. Each energy is then a single point with a search for lower electronic states, magnetic ones included. The values in optB88-vdW, rev-vdW-DF2 and RPBE are such single points on r²SCAN+rVV10's structures, and not those methods' own minima or saddles. RPBE has no dispersion term, so can put a state that dispersion binds, as it does a large adsorbed molecule, far too high.", "search_for_poses": "The bound state is the lowest unreacted one that the searches for reactions met, so only places near the reacting sites were tried.", "search_for_reactions": "The sorts of reaction were chosen by rule, from the molecule's groups and the face's sites. Each was searched with the potential PET-MAD (PET-MAD-S 1.6, learned from r²SCAN without spin), with D3(BJ) added, from many docked starts at a few sites of each kind, by climbing from half-made bonds and by driving them. DFT followed the likeliest paths of the likeliest sorts, going by their tops and by how firmly their products are held. A product is its own path's, and a lower one may lie at another site. A saddle has a negative curvature in DFT, and was followed down on both sides. No barrier was searched for between the gas, the bound state and a path's own start. A lower path, or another reaction altogether, may exist.", "warnings": "The optimiser's points go through the program's interface for dynamics, which can warn of a trajectory's energy whenever the search jumps to an unrelated structure. A real change of electronic state at a given structure shows against its single point, and is then listed as a doubt.", "states": "All of these are r²SCAN+rVV10's, unless a key names another method. An atom's number is its place in the cell, and a bonded neighbour is any atom within about 1.3 times the sum of the covalent radii, which at a saddle can be a mere contact. Energies count from the surface before the step, with any arriving gas far away. An imaginary wavenumber is from DFT's curvature along a direction that the optimiser's model gave, so its size is a lower limit. Where a molecule has no bound empty level, its LUMO is a state of its box. A d band's centre is taken from 10 eV below the Fermi level to 5 eV above. The dipole is the whole cell's, and is positive where its positive end is on top. Lists of vibrations hold the other atoms still, and so can give a smaller imaginary one. Positions are those of the molecule and the atoms that hold it, with the vacuum along +z."}, "known_errors": ["This method's transition states missed our check against measurements: r²SCAN+rVV10 put 18 of 19, mostly of small molecules on silicon and metals, lower against the gas than experiments do, and was off by 0.38 eV on average (76% of their mean size, or 3.7 decades in a rate at 250 °C), and rev-vdW-DF2 by 0.30 eV (59%). A second check judged r²SCAN+rVV10's mean errors by pass marks that we fixed beforehand. Its measurements are mostly of small molecules, and its desorptions mostly of weakly bound ones, near 200 K. The 55 free-energy barriers to desorption from metals were 22% off, mostly too high, which passes, but is no better than guessing one value for all (rev-vdW-DF2 was 30% off, mostly too low, and misses). Without Au and Ag r²SCAN+rVV10's error is 32%, which would miss. The 31 on bare oxides and graphite were 18% off, which passes (rev-vdW-DF2 was 29% off, and misses). The 20 prefactors of desorption were 1.5 decades off, mostly too high, which only just passes, but is no better than guessing one value for all. The 16 free-energy barriers to a first reaction on metals were 26% off, mostly too low, which misses (rev-vdW-DF2 was 26% off, mostly too low, and misses). The 14 free-energy barriers to a layer's decomposition on metals were 51% off, mostly too high, which misses, and is no better than guessing one value for all (rev-vdW-DF2 was 50% off, and misses). The worst was four times too high, in a perfect layer that left its fragments no free site, and 3 more layers gave no value. The 10 chances that a precursor reacts at a collision were 4.2 decades off, too high in 8, which misses, and is no better than guessing one value for all (rev-vdW-DF2 was 4.0 decades off, too high in 8, and misses). About half of those references are our estimates from the dose that saturates a face, whereas the calculation is for its best site. The 12 chances that H₂ or CH₄ reacts at a collision with a metal were 1.6 decades off, too high in 12, which passes (rev-vdW-DF2 was 1.0 decades off, too high in 10, and passes). The 43 full layers' densities were 27% off, which misses. On metals the outcome was right for 42 of 43 molecules that react on heating, and 18 of 27 that leave whole, which misses. Another 5 of its slowest cases hadn't ended. No rate was checked for a precursor of Mo, Ru or Hf, on a native oxide, or for any precursor on a layer.", "Outside the rates, energies are electronic ones, extrapolated to no smearing, with no zero-point, thermal or entropy terms and no spin–orbit coupling. They hold for this slab and coverage, and the slab's size wasn't varied for this case.", "The layer is one small, perfect patch, and its neighbours' rearranging adds noise to every energy. A molecule beside a gap, a step or an earlier loss may go much sooner. One that has made further bonds to the face or to its neighbours, which this layer leaves out, may go much later.", "These are calculated steps on ideal slabs, and no forecast of whether or where a film grows, even where the methods agree. A rule that we built on such steps called 22 of 50 published cases of selective deposition rightly (44%), where always saying “no selectivity” gets 25."], "doubts": ["Some of these results are doubtful; see the notes after them."], "binding": {"value": {"quantity": "adsorption energy, which is negative where it binds. With its sign turned it's the barrier to desorption, if none lies in the way of adsorption", "eV": {"r²SCAN+rVV10": -0.39, "optB88-vdW": -0.21, "rev-vdW-DF2": -0.22, "RPBE": 0.42}, "agreement": "The slab's 3 methods with dispersion agree on the sign, and span 0.18 eV, or 46% of r²SCAN+rVV10's value. RPBE, without dispersion, has the opposite sign to r²SCAN+rVV10."}, "held_by": "1 bond between its O and the face's Ru", "shortest_distances_Å": {"its O to the face's Ru": 2.24}, "states": {"the surface alone": {"bonded_neighbours_Å": {"Ru80": "9 Ru at 2.55 to 2.74"}, "bader_charges_e": {"Ru80": -0.01}, "work_function_eV": 3.37, "d_band_centres_from_the_fermi_level_eV": {"Ru80": -1.71}, "dipole_e_Å": 1.55}, "the free molecule": {"bonded_neighbours_Å": {"O176": "H177 0.96, H178 0.96", "H177": "O176 0.96"}, "bader_charges_e": {"O176": -1.13, "H177": 0.57}, "homo_lumo_gap_eV": {"r²SCAN+rVV10": 7.22}}, "the bound molecule": {"bonded_neighbours_Å": {"Ru80": "O176 2.24, 9 Ru at 2.56 to 2.75", "O176": "H178 0.98, H177 0.99, Ru80 2.24", "H177": "O176 0.99"}, "bader_charges_e": {"Ru80": 0.14, "O176": -1.18, "H177": 0.6, "sum over the atoms from the gas": 0.0}, "work_function_eV": 3.34, "dipole_e_Å": 1.57}}, "vibrations": {"method": "r²SCAN+rVV10, harmonic, with imaginary wavenumbers written as negative", "moving_atoms": "H3O", "zero_point_energy_less_the_reactants_eV": 0.1, "wavenumbers_per_cm": [3545, 3323, 3020, 1568, 1203, 774, 729, 582, 398, 301, 229, 186]}, "positions_Å": "Ru80 -5.39 12.43 12.29; O176 -5.60 12.21 14.51; H177 -5.05 11.40 14.46; H178 -6.52 11.90 14.50"}, "reactions": [{"sort": "the group's replacement by the co-reactant", "equation": "C₆H₉* + H₂O → hexyne + OH*", "reacting_bonds": {"where_the_path's_search_began": "at a Ru atom bonded to two C and nine Ru, for the first molecule that was tried", "bonds_to_form": ["H177–C102"], "bonds_to_break": ["O176–H177"], "pairs_that_the_search_drew_together": ["O176–Ru97"], "bonds_free_to_break_or_stay": ["C102–Ru97", "C103–Ru93", "C103–Ru97", "C103–Ru98", "C104–Ru93", "C104–Ru94", "C104–Ru98"]}, "outcome": "One saddle was found on the path. The product has a lower form, which a learned potential found and DFT relaxed, and the way to it wasn't calculated.", "doubts": ["Some of these results are doubtful; see the notes after them."], "values": [{"quantity": "barrier, from the bound molecule to the highest saddle", "eV": {"RPBE": 0.99}}, {"quantity": "energy of the highest saddle, from the reactants apart", "eV": {"optB88-vdW": 0.65, "rev-vdW-DF2": 0.64, "RPBE": 1.41}}, {"quantity": "reaction energy with all the products on the surface, from the reactants apart", "eV": {"optB88-vdW": -0.51, "rev-vdW-DF2": -0.41, "RPBE": 0.26}}, {"quantity": "reaction energy with the by-product in the gas, from the reactants apart", "eV": {"r²SCAN+rVV10": 2.18, "optB88-vdW": 1.82, "rev-vdW-DF2": 2.01, "RPBE": 0.06}, "agreement": "The slab's 3 methods with dispersion agree on the sign, and span 0.36 eV, or 17% of r²SCAN+rVV10's value. RPBE, without dispersion, has the same sign as r²SCAN+rVV10."}, {"quantity": "the same, with the product in its settled form", "eV": {"r²SCAN+rVV10": 1.91, "optB88-vdW": 1.55, "rev-vdW-DF2": 1.73, "RPBE": -0.22}, "agreement": "The slab's 3 methods with dispersion agree on the sign, and span 0.36 eV, or 19% of r²SCAN+rVV10's value. RPBE, without dispersion, has the opposite sign to r²SCAN+rVV10."}, {"quantity": "desorption energy of the by-product, which includes the surface's relaxation afterwards, with no barrier searched for", "eV": {"r²SCAN+rVV10": 2.78, "optB88-vdW": 2.33, "rev-vdW-DF2": 2.42, "RPBE": -0.2}, "agreement": "The slab's 3 methods with dispersion agree on the sign, and span 0.45 eV, or 16% of r²SCAN+rVV10's value. RPBE, without dispersion, has the opposite sign to r²SCAN+rVV10."}], "states": [{"state": "the path's start", "is": "a minimum", "energy_eV": 0.12, "lengths_Å": {"H177–C102": 2.01, "O176–H177": 0.99, "O176–Ru97": 3.23, "C102–Ru97": 2.27, "C103–Ru93": 2.1, "C103–Ru97": 2.17, "C103–Ru98": 2.15, "C104–Ru93": 2.22, "C104–Ru94": 2.2, "C104–Ru98": 2.18}, "other_bonds_since_the_reactants": "Ru96–O176 formed"}, {"state": "the saddle", "is": "a saddle", "lengths_Å": {"H177–C102": 1.51, "O176–H177": 1.18, "O176–Ru97": 2.87, "C102–Ru97": 2.33, "C103–Ru93": 2.08, "C103–Ru97": 2.13, "C103–Ru98": 2.23, "C104–Ru93": 2.22, "C104–Ru94": 2.28, "C104–Ru98": 2.15}, "angles_deg": {"O176–H177–C102": 169, "Ru97–C102–H177": 65}, "imaginary_wavenumber_per_cm": 1160, "bonded_neighbours_Å": {"Ru93": "C103 2.08, C104 2.22, 9 Ru at 2.60 to 2.78", "Ru94": "C104 2.28, 9 Ru at 2.60 to 2.71", "Ru97": "C103 2.13, C102 2.33, 9 Ru at 2.64 to 2.75", "Ru98": "C104 2.15, C103 2.23, 9 Ru at 2.60 to 2.78", "C102": "H110 1.09, C103 1.46, C101 1.52, Ru97 2.33", "C103": "C104 1.42, C102 1.46, Ru93 2.08, Ru97 2.13, Ru98 2.23", "C104": "C103 1.42, C105 1.52, Ru98 2.15, Ru93 2.22, Ru94 2.28", "O176": "H178 0.97, H177 1.18, Ru96 2.21, Ru76 2.27", "H177": "O176 1.18"}, "bader_charges_e": {"Ru93": 0.16, "Ru94": 0.1, "Ru97": 0.17, "Ru98": 0.15, "C102": -0.21, "C103": -0.42, "C104": -0.37, "O176": -1.17, "H177": 0.48}, "work_function_eV": 3.24, "dipole_e_Å": 1.65, "other_bonds_since_the_reactants": "Ru76–O176 and Ru96–O176 formed"}, {"state": "the path's end", "is": "a minimum", "lengths_Å": {"H177–C102": 1.09, "O176–H177": 2.28, "O176–Ru97": 2.99, "C102–Ru97": 2.87, "C103–Ru93": 2.12, "C103–Ru97": 2.27, "C103–Ru98": 2.2, "C104–Ru93": 2.24, "C104–Ru94": 2.25, "C104–Ru98": 2.17}, "bonded_neighbours_Å": {"Ru93": "C103 2.12, C104 2.24, 9 Ru at 2.62 to 2.73", "Ru94": "C104 2.25, 9 Ru at 2.60 to 2.71", "Ru97": "C103 2.27, 9 Ru at 2.55 to 2.74", "Ru98": "C104 2.17, C103 2.20, 9 Ru at 2.62 to 2.73", "C102": "H177 1.09, H110 1.10, C103 1.52, C101 1.53", "C103": "C104 1.42, C102 1.52, Ru93 2.12, Ru98 2.20, Ru97 2.27", "C104": "C103 1.42, C105 1.53, Ru98 2.17, Ru93 2.24, Ru94 2.25", "O176": "H178 0.97, Ru96 2.11, Ru76 2.13", "H177": "C102 1.09"}, "bader_charges_e": {"Ru93": 0.16, "Ru94": 0.1, "Ru97": 0.14, "Ru98": 0.15, "C102": 0.06, "C103": -0.42, "C104": -0.4, "O176": -1.08, "H177": 0.03}, "work_function_eV": 3.34, "dipole_e_Å": 1.57, "other_bonds_since_the_reactants": "Ru76–O176 and Ru96–O176 formed"}, {"state": "the surface after the step", "is": "a minimum", "lengths_Å": {"O176–Ru97": 2.96}, "bonded_neighbours_Å": {"Ru93": "9 Ru at 2.55 to 2.74", "Ru94": "9 Ru at 2.57 to 2.70", "Ru97": "9 Ru at 2.54 to 2.71", "Ru98": "9 Ru at 2.56 to 2.70", "O176": "H178 0.97, Ru96 2.10, Ru76 2.13"}, "bader_charges_e": {"Ru93": -0.06, "Ru94": -0.07, "Ru97": -0.01, "Ru98": -0.06, "O176": -1.07}, "work_function_eV": 3.58, "dipole_e_Å": 1.37, "other_bonds_since_the_reactants": "Ru76–O176 and Ru96–O176 formed"}, {"state": "the leaving gas", "is": "a molecule of C₆H₁₀", "lengths_Å": {"H177–C102": 1.09}, "bonded_neighbours_Å": {"C102": "H110 1.09, H177 1.09, C103 1.45, C101 1.53", "C103": "C104 1.21, C102 1.45", "C104": "C103 1.21, C105 1.45", "H177": "C102 1.09"}, "bader_charges_e": {"C102": 0.15, "C103": -0.21, "C104": -0.21, "H177": 0.01}, "homo_lumo_gap_eV": {"r²SCAN+rVV10": 5.91}}, {"state": "the settled product", "bonded_neighbours_Å": {"Ru93": "9 Ru at 2.53 to 2.78", "Ru94": "9 Ru at 2.57 to 2.71", "Ru97": "O176 2.16, 9 Ru at 2.57 to 2.72", "Ru98": "9 Ru at 2.55 to 2.71", "O176": "H178 0.96, Ru97 2.16, Ru92 2.20, Ru96 2.25"}, "bader_charges_e": {"Ru93": -0.05, "Ru94": -0.07, "Ru97": 0.15, "Ru98": -0.06, "O176": -1.17}, "work_function_eV": 3.48, "dipole_e_Å": 1.46}], "vibrations_at_its_top": {"method": "r²SCAN+rVV10, harmonic, with imaginary wavenumbers written as negative", "moving_atoms": "C6H11O", "zero_point_energy_less_the_reactants_eV": -0.04, "wavenumbers_per_cm": [3686, 3089, 3070, 3063, 3062, 3055, 3039, 2994, 2968, 2966, 1516, 1481, 1478, 1459, 1457, 1444, 1382, 1378, 1324, 1314, 1287, 1280, 1155, 1096, 1090, 1075, 1061, 1049, 1004, 911, 869, 804, 762, 726, 658, 508, 460, 442, 437, 404, 347, 331, 314, 281, 251, 243, 211, 201, 189, 167, 157, 126, 111, -1163]}, "positions_Å": {"the saddle": "Ru76 5.41 12.38 12.42; Ru93 2.67 7.72 12.35; Ru94 0.01 7.79 12.34; Ru96 6.71 10.15 12.29; Ru97 4.02 10.08 12.38; Ru98 1.32 10.15 12.36; C101 4.60 8.77 15.50; C102 3.77 9.75 14.68; C103 2.72 9.20 13.81; C104 1.41 8.67 13.92; C105 0.81 8.39 15.29; C106 -0.65 8.78 15.46; H107 5.03 7.99 14.87; H108 4.00 8.28 16.28; H109 5.42 9.29 16.00; H110 3.37 10.55 15.30; H111 0.89 7.32 15.49; H112 1.42 8.90 16.04; H113 -0.83 9.79 15.09; H114 -0.95 8.73 16.51; H115 -1.30 8.11 14.88; O176 6.03 11.08 14.17; H177 4.99 10.54 14.28; H178 6.59 11.30 14.92", "the surface after the step": "Ru76 5.45 12.36 12.45; Ru93 2.68 7.80 12.30; Ru94 0.01 7.78 12.29; Ru96 6.71 10.15 12.30; Ru97 4.00 10.08 12.28; Ru98 1.37 10.12 12.29; O176 6.12 11.14 14.06; H178 6.88 11.53 14.52"}, "notes_on_the_results": {"doubts": ["The path's start lies 0.51 eV above the adsorbed complex. No path up to it was converged, so a higher saddle may lie there."]}}], "notes_on_the_results": {"doubts": ["The layer is crowded, in that its weakest molecule gains 1.7 eV less than a lone one in r²SCAN+rVV10. Any one molecule's loss can relieve that, so a fast loss may only thin the layer."]}, "run_times": ["r²SCAN+rVV10 relaxation, with the learned potential PET-MAD choosing the steps, 7 runs (162 to 178 atoms): 296 to 717 s each on 16 vCPUs (AMD EPYC, Intel Xeon).", "r²SCAN+rVV10 single point, with a search for lower electronic states, 10 runs (162 to 178 atoms): 1,864 to 4,093 s each on 16 vCPUs (AMD EPYC, Intel Xeon).", "r²SCAN+rVV10 relaxation of a molecule in the DFT code, with the learned potential PET-MAD choosing the steps, 2 runs (3 to 16 atoms): 14 to 141 s each on 8 vCPUs (AMD EPYC, Intel Xeon).", "r²SCAN+rVV10 single point of a molecule in the DFT code, with a search for lower electronic states, 2 runs (3 to 16 atoms): 15 to 57 s each on 8 vCPUs (AMD EPYC).", "search for the step's paths with the learned potential PET-MAD and D3(BJ) (178 atoms): 5,946 s on 32 vCPUs (AMD EPYC).", "r²SCAN+rVV10 search for saddles and their ends in the DFT code, with the learned potential PET-MAD choosing the steps (178 atoms): 3,340 s on 16 vCPUs (AMD EPYC).", "anneals by molecular dynamics, and relaxations with a learned potential, and not DFT (162 atoms): 46 s on one shared H100.", "rev-vdW-DF2 single point, with a search for lower electronic states, 2 runs (162 to 175 atoms): 1,196 to 1,401 s each on 16 vCPUs (AMD EPYC).", "optB88-vdW single point, with a search for lower electronic states, 2 runs (162 to 175 atoms): 1,003 to 1,206 s each on 16 vCPUs (AMD EPYC).", "RPBE single point, with a search for lower electronic states, 2 runs (162 to 175 atoms): 887 to 1,049 s each on 16 vCPUs (AMD EPYC).", "rev-vdW-DF2 single point of a molecule in the DFT code, with a search for lower electronic states, 2 runs (3 to 16 atoms): 9 to 37 s each on 8 vCPUs (AMD EPYC, Intel Xeon).", "optB88-vdW single point of a molecule in the DFT code, with a search for lower electronic states, 2 runs (3 to 16 atoms): 16 to 108 s each on 8 vCPUs (AMD EPYC, Intel Xeon).", "RPBE single point of a molecule in the DFT code, with a search for lower electronic states, 2 runs (3 to 16 atoms): 6 to 60 s each on 8 vCPUs (AMD EPYC, Intel Xeon).", "rev-vdW-DF2 single points on 4 structures in the DFT code, with a search for lower electronic states (178 atoms): 5,329 s on 16 vCPUs (AMD EPYC).", "optB88-vdW single points on 4 structures in the DFT code, with a search for lower electronic states (178 atoms): 4,565 s on 16 vCPUs (AMD EPYC).", "RPBE single points on 4 structures in the DFT code, with a search for lower electronic states (178 atoms): 3,898 s on 16 vCPUs (AMD EPYC).", "r²SCAN+rVV10 force constants by finite differences in the DFT code, 9 runs (162 to 178 atoms): 774 to 4,564 s each on 16 vCPUs (AMD EPYC).", "r²SCAN+rVV10 force constants by finite differences in the DFT code, 2 runs (3 to 16 atoms): 57 to 697 s each on 8 vCPUs (AMD EPYC)."]}